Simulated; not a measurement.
{"formula": "ZnFeF4", "space_group": "Cmmm", "property": "band gap", "method": {"name": "HSE06, without phonons or spin–orbit coupling", "program": "dft", "known_error": "In our tests on 44 magnetic insulators of 3d metals, HSE06 missed the measured gap, mostly an edge of absorption, by 0.7 eV on average, and was usually too wide."}, "notes": ["Whether the gap is direct is judged in the zone of the magnetic cell, which is twice as large as the crystal's primitive cell and folds its bands.", "Excitations within a partly filled d shell can absorb light far below this gap.", "The remaining notes are on the crystal's structure and ground state.", "r²SCAN+U can choose the wrong magnetic order, or give one to a crystal that really has none."], "structure": {"cell": {"a": 6.653, "b": 6.655, "c": 3.219}, "sites": [["Zn", "2a", 0, 0, 0], ["Fe", "2c", 0.5, 0, 0.5], ["F", "4g", 0.2972, 0, 0], ["F", "4j", 0, 0.1962, 0.5]], "relaxed_in": "r²SCAN+U (U = 2.5 eV on Fe)", "starting_structure": "a calculated one from the Alexandria database"}, "values": {"band_gap_eV": 2.84, "gap_type": "indirect", "least_direct_gap_eV": 3.19, "sizes_of_the_largest_moments_within_atomic_spheres_μB": {"Fe": 3.48}}, "ground_state": {"method": "r²SCAN+U", "program": "dft", "energy_above_hull_meV_per_atom": 7, "band_gap_eV": 2.17, "magnetic_order": "antiferromagnetic"}, "run_times": {"this_property": ["HSE06 single point with band energies (12 atoms, 72 k-points, bands at 4 k-points, spin-polarised): 29 s on 16 vCPUs (Intel Xeon)."]}}